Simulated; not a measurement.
{"series": "Core levels of the products of the adsorption of WOCl4 on bare silicides and aluminides", "what_changes": "the compound", "about": "These values are gathered from the members' own records, and the series may have further members that aren't given here. A pair of members is compared in the methods that have both. The methods disagree on it if two put it in opposite orders, each by more than any stated margin, and it's otherwise too close to tell if one is within that margin. Signs are counted likewise. A percentage is null where the mean size is within the margin. Agreement between methods doesn't show that they're right.", "quantities": [{"quantity": "W 4f7/2 binding energy from the Fermi level, in eV", "methods_and_checks": ["Plane-wave PAW DFT in VASP 6.6.1, as the difference of total energies with and without a core hole, corrected on a surface for the hole's periodic images. Each functional takes the same structure, which r²SCAN+rVV10 in our DFT code relaxed, mostly from a learned potential's proposal. Each element's binding energies are tied to one measured line, so the functionals' agreement on their size shows little, and it's their changes between members that test them. The runs have a frozen core, and on our test molecules r²SCAN's 2p shifts of Al, Si, P and S were on average 6 to 7% larger than all-electron PySCF's, by up to 0.6 eV, and some metals' were off by as large a share or more. A small shift whose initial- and final-state parts nearly cancel can be off by a larger one. A member with unlike atoms of an element gives the sort that its note names. Unless the quantity names an element, that atom can be of another element from one member to the next, as the one that binds comes first. Outside metals each face has its own zero, its vacuum level, so a change of binding energy between faces includes that of their potentials, and spectra wouldn't show it as it stands. Members can differ in their site and coverage, and their own records have the known errors."], "members": [{"member": "bare CoSi₂(111), ending in a Si–Co–Si trilayer", "note": "4f7/2 of W in Cl2OW, bonded to O and 2 Cl, and to 3 Si and 3 Co of the surface; its sort is unchecked against measurements", "r²SCAN": 31.94, "RPBE": 31.88, "PBEsol": 31.87}, {"member": "bare NiSi(010), in the setting Pnma, whose b is the shortest axis", "note": "4f7/2 of W in Cl3OW, bonded to O and 3 Cl, and to Si of the surface; its sort is unchecked against measurements", "r²SCAN": 32.21, "RPBE": 32.16, "PBEsol": 32.15}, {"member": "bare RuAl(110)", "note": "4f7/2 of W in Cl3OW, bonded to O and 3 Cl, and to 2 Ru and Al of the surface; its sort is unchecked against measurements", "r²SCAN": 32.95, "RPBE": 32.83, "PBEsol": 32.81}], "agreement": {"margin": 0.1, "all methods": {"on_each_member's_sign": {"agree": 3, "disagree": 0}, "on_each_pair's_order": {"agree": 3, "disagree": 0}}, "RPBE against r²SCAN": {"on_each_member's_sign": {"agree": 3, "disagree": 0}, "on_each_pair's_order": {"agree": 3, "disagree": 0}, "mean_difference": -0.0767, "mean_absolute_difference_as_percent_of_the_mean_size": 0.2, "mean_absolute_difference_in_changes_between_members_as_percent_of_their_mean_size": 6.9}, "PBEsol against r²SCAN": {"on_each_member's_sign": {"agree": 3, "disagree": 0}, "on_each_pair's_order": {"agree": 3, "disagree": 0}, "mean_difference": -0.09, "mean_absolute_difference_as_percent_of_the_mean_size": 0.3, "mean_absolute_difference_in_changes_between_members_as_percent_of_their_mean_size": 7.9}}}, {"quantity": "shift from free WOCl4's W bonded to O and 4 Cl, in eV", "methods_and_checks": ["Plane-wave PAW DFT in VASP 6.6.1, as the difference of total energies with and without a core hole, corrected on a surface for the hole's periodic images. Each functional takes the same structure, which r²SCAN+rVV10 in our DFT code relaxed, mostly from a learned potential's proposal. Each element's binding energies are tied to one measured line, so the functionals' agreement on their size shows little, and it's their changes between members that test them. The runs have a frozen core, and on our test molecules r²SCAN's 2p shifts of Al, Si, P and S were on average 6 to 7% larger than all-electron PySCF's, by up to 0.6 eV, and some metals' were off by as large a share or more. A small shift whose initial- and final-state parts nearly cancel can be off by a larger one. A member with unlike atoms of an element gives the sort that its note names. Unless the quantity names an element, that atom can be of another element from one member to the next, as the one that binds comes first. Outside metals each face has its own zero, its vacuum level, so a change of binding energy between faces includes that of their potentials, and spectra wouldn't show it as it stands. Members can differ in their site and coverage, and their own records have the known errors."], "members": [{"member": "bare CoSi₂(111), ending in a Si–Co–Si trilayer", "note": "4f7/2 of W in Cl2OW, bonded to O and 2 Cl, and to 3 Si and 3 Co of the surface; counted from free WOCl4's W bonded to O and 4 Cl; its sort is unchecked against measurements", "r²SCAN": -5.66, "RPBE": -5.48, "PBEsol": -5.35}, {"member": "bare NiSi(010), in the setting Pnma, whose b is the shortest axis", "note": "4f7/2 of W in Cl3OW, bonded to O and 3 Cl, and to Si of the surface; counted from free WOCl4's W bonded to O and 4 Cl; its sort is unchecked against measurements", "r²SCAN": -5.96, "RPBE": -5.72, "PBEsol": -5.53}, {"member": "bare RuAl(110)", "note": "4f7/2 of W in Cl3OW, bonded to O and 3 Cl, and to 2 Ru and Al of the surface; counted from free WOCl4's W bonded to O and 4 Cl; its sort is unchecked against measurements", "r²SCAN": -5.19, "RPBE": -5.0, "PBEsol": -4.81}], "agreement": {"margin": 0.1, "all methods": {"on_each_member's_sign": {"agree": 3, "disagree": 0}, "on_each_pair's_order": {"agree": 3, "disagree": 0}}, "RPBE against r²SCAN": {"on_each_member's_sign": {"agree": 3, "disagree": 0}, "on_each_pair's_order": {"agree": 3, "disagree": 0}, "mean_difference": 0.203, "mean_absolute_difference_as_percent_of_the_mean_size": 3.6, "mean_absolute_difference_in_changes_between_members_as_percent_of_their_mean_size": 7.8}, "PBEsol against r²SCAN": {"on_each_member's_sign": {"agree": 3, "disagree": 0}, "on_each_pair's_order": {"agree": 3, "disagree": 0}, "mean_difference": 0.373, "mean_absolute_difference_as_percent_of_the_mean_size": 6.7, "mean_absolute_difference_in_changes_between_members_as_percent_of_their_mean_size": 15.6}}}, {"quantity": "Cl 2p3/2 binding energy from the Fermi level, in eV", "methods_and_checks": ["Plane-wave PAW DFT in VASP 6.6.1, as the difference of total energies with and without a core hole, corrected on a surface for the hole's periodic images. Each functional takes the same structure, which r²SCAN+rVV10 in our DFT code relaxed, mostly from a learned potential's proposal. Each element's binding energies are tied to one measured line, so the functionals' agreement on their size shows little, and it's their changes between members that test them. The runs have a frozen core, and on our test molecules r²SCAN's 2p shifts of Al, Si, P and S were on average 6 to 7% larger than all-electron PySCF's, by up to 0.6 eV, and some metals' were off by as large a share or more. A small shift whose initial- and final-state parts nearly cancel can be off by a larger one. A member with unlike atoms of an element gives the sort that its note names. Unless the quantity names an element, that atom can be of another element from one member to the next, as the one that binds comes first. Outside metals each face has its own zero, its vacuum level, so a change of binding energy between faces includes that of their potentials, and spectra wouldn't show it as it stands. Members can differ in their site and coverage, and their own records have the known errors."], "members": [{"member": "bare CoSi₂(111), ending in a Si–Co–Si trilayer", "note": "2p3/2 of Cl, bonded to Si and Co of the surface; its sort is unchecked against measurements", "r²SCAN": 198.69, "RPBE": 198.73, "PBEsol": 198.78}, {"member": "bare NiSi(010), in the setting Pnma, whose b is the shortest axis", "note": "2p3/2 of Cl, bonded to Si of the surface; its sort is unchecked against measurements", "r²SCAN": 198.43, "RPBE": 198.46, "PBEsol": 198.48}, {"member": "bare RuAl(110)", "note": "2p3/2 of Cl, bonded to Al and 2 Ru of the surface; its sort is unchecked against measurements", "r²SCAN": 198.62, "RPBE": 198.69, "PBEsol": 198.76}], "agreement": {"margin": 0.1, "all methods": {"on_each_member's_sign": {"agree": 3, "disagree": 0}, "on_each_pair's_order": {"agree": 2, "disagree": 0, "too_close_to_tell": 1}}, "RPBE against r²SCAN": {"on_each_member's_sign": {"agree": 3, "disagree": 0}, "on_each_pair's_order": {"agree": 2, "disagree": 0, "too_close_to_tell": 1}, "mean_difference": 0.0467, "mean_absolute_difference_as_percent_of_the_mean_size": 0.0, "mean_absolute_difference_in_changes_between_members_as_percent_of_their_mean_size": 15.4}, "PBEsol against r²SCAN": {"on_each_member's_sign": {"agree": 3, "disagree": 0}, "on_each_pair's_order": {"agree": 2, "disagree": 0, "too_close_to_tell": 1}, "mean_difference": 0.0933, "mean_absolute_difference_as_percent_of_the_mean_size": 0.0, "mean_absolute_difference_in_changes_between_members_as_percent_of_their_mean_size": 34.6}}}, {"quantity": "shift from free WOCl4's Cl bonded to W, in eV", "methods_and_checks": ["Plane-wave PAW DFT in VASP 6.6.1, as the difference of total energies with and without a core hole, corrected on a surface for the hole's periodic images. Each functional takes the same structure, which r²SCAN+rVV10 in our DFT code relaxed, mostly from a learned potential's proposal. Each element's binding energies are tied to one measured line, so the functionals' agreement on their size shows little, and it's their changes between members that test them. The runs have a frozen core, and on our test molecules r²SCAN's 2p shifts of Al, Si, P and S were on average 6 to 7% larger than all-electron PySCF's, by up to 0.6 eV, and some metals' were off by as large a share or more. A small shift whose initial- and final-state parts nearly cancel can be off by a larger one. A member with unlike atoms of an element gives the sort that its note names. Unless the quantity names an element, that atom can be of another element from one member to the next, as the one that binds comes first. Outside metals each face has its own zero, its vacuum level, so a change of binding energy between faces includes that of their potentials, and spectra wouldn't show it as it stands. Members can differ in their site and coverage, and their own records have the known errors."], "members": [{"member": "bare CoSi₂(111), ending in a Si–Co–Si trilayer", "note": "2p3/2 of Cl, bonded to Si and Co of the surface; counted from free WOCl4's Cl bonded to W; its sort is unchecked against measurements", "r²SCAN": -2.02, "RPBE": -2.11, "PBEsol": -2.03}, {"member": "bare NiSi(010), in the setting Pnma, whose b is the shortest axis", "note": "2p3/2 of Cl, bonded to Si of the surface; counted from free WOCl4's Cl bonded to W; its sort is unchecked against measurements", "r²SCAN": -2.86, "RPBE": -2.9, "PBEsol": -2.81}, {"member": "bare RuAl(110)", "note": "2p3/2 of Cl, bonded to Al and 2 Ru of the surface; counted from free WOCl4's Cl bonded to W; its sort is unchecked against measurements", "r²SCAN": -2.64, "RPBE": -2.63, "PBEsol": -2.46}], "agreement": {"margin": 0.1, "all methods": {"on_each_member's_sign": {"agree": 3, "disagree": 0}, "on_each_pair's_order": {"agree": 3, "disagree": 0}}, "RPBE against r²SCAN": {"on_each_member's_sign": {"agree": 3, "disagree": 0}, "on_each_pair's_order": {"agree": 3, "disagree": 0}, "mean_difference": -0.04, "mean_absolute_difference_as_percent_of_the_mean_size": 1.9, "mean_absolute_difference_in_changes_between_members_as_percent_of_their_mean_size": 11.9}, "PBEsol against r²SCAN": {"on_each_member's_sign": {"agree": 3, "disagree": 0}, "on_each_pair's_order": {"agree": 3, "disagree": 0}, "mean_difference": 0.0733, "mean_absolute_difference_as_percent_of_the_mean_size": 3.2, "mean_absolute_difference_in_changes_between_members_as_percent_of_their_mean_size": 22.6}}}, {"quantity": "O 1s binding energy from the Fermi level, in eV", "methods_and_checks": ["Plane-wave PAW DFT in VASP 6.6.1, as the difference of total energies with and without a core hole, corrected on a surface for the hole's periodic images. Each functional takes the same structure, which r²SCAN+rVV10 in our DFT code relaxed, mostly from a learned potential's proposal. Each element's binding energies are tied to one measured line, so the functionals' agreement on their size shows little, and it's their changes between members that test them. The runs have a frozen core, and on our test molecules r²SCAN's 2p shifts of Al, Si, P and S were on average 6 to 7% larger than all-electron PySCF's, by up to 0.6 eV, and some metals' were off by as large a share or more. A small shift whose initial- and final-state parts nearly cancel can be off by a larger one. A member with unlike atoms of an element gives the sort that its note names. Unless the quantity names an element, that atom can be of another element from one member to the next, as the one that binds comes first. Outside metals each face has its own zero, its vacuum level, so a change of binding energy between faces includes that of their potentials, and spectra wouldn't show it as it stands. Members can differ in their site and coverage, and their own records have the known errors."], "members": [{"member": "bare CoSi₂(111), ending in a Si–Co–Si trilayer", "note": "1s of O in Cl2OW, bonded to W, and to Si and Co of the surface; its sort is unchecked against measurements", "r²SCAN": 530.78, "RPBE": 530.8, "PBEsol": 531.01}, {"member": "bare NiSi(010), in the setting Pnma, whose b is the shortest axis", "note": "1s of O in Cl3OW, bonded to W, and to Si of the surface; its sort is unchecked against measurements", "r²SCAN": 530.71, "RPBE": 530.72, "PBEsol": 530.89}, {"member": "bare RuAl(110)", "note": "1s of O in Cl3OW, bonded to W, and to Al of the surface; its sort is unchecked against measurements", "r²SCAN": 530.26, "RPBE": 530.3, "PBEsol": 530.46}], "agreement": {"margin": 0.1, "all methods": {"on_each_member's_sign": {"agree": 3, "disagree": 0}, "on_each_pair's_order": {"agree": 2, "disagree": 0, "too_close_to_tell": 1}}, "RPBE against r²SCAN": {"on_each_member's_sign": {"agree": 3, "disagree": 0}, "on_each_pair's_order": {"agree": 2, "disagree": 0, "too_close_to_tell": 1}, "mean_difference": 0.0233, "mean_absolute_difference_as_percent_of_the_mean_size": 0.0, "mean_absolute_difference_in_changes_between_members_as_percent_of_their_mean_size": 5.8}, "PBEsol against r²SCAN": {"on_each_member's_sign": {"agree": 3, "disagree": 0}, "on_each_pair's_order": {"agree": 2, "disagree": 0, "too_close_to_tell": 1}, "mean_difference": 0.203, "mean_absolute_difference_as_percent_of_the_mean_size": 0.0, "mean_absolute_difference_in_changes_between_members_as_percent_of_their_mean_size": 9.6}}}, {"quantity": "shift from free WOCl4's O bonded to W, in eV", "methods_and_checks": ["Plane-wave PAW DFT in VASP 6.6.1, as the difference of total energies with and without a core hole, corrected on a surface for the hole's periodic images. Each functional takes the same structure, which r²SCAN+rVV10 in our DFT code relaxed, mostly from a learned potential's proposal. Each element's binding energies are tied to one measured line, so the functionals' agreement on their size shows little, and it's their changes between members that test them. The runs have a frozen core, and on our test molecules r²SCAN's 2p shifts of Al, Si, P and S were on average 6 to 7% larger than all-electron PySCF's, by up to 0.6 eV, and some metals' were off by as large a share or more. A small shift whose initial- and final-state parts nearly cancel can be off by a larger one. A member with unlike atoms of an element gives the sort that its note names. Unless the quantity names an element, that atom can be of another element from one member to the next, as the one that binds comes first. Outside metals each face has its own zero, its vacuum level, so a change of binding energy between faces includes that of their potentials, and spectra wouldn't show it as it stands. Members can differ in their site and coverage, and their own records have the known errors."], "members": [{"member": "bare CoSi₂(111), ending in a Si–Co–Si trilayer", "note": "1s of O in Cl2OW, bonded to W, and to Si and Co of the surface; counted from free WOCl4's O bonded to W; its sort is unchecked against measurements", "r²SCAN": -2.78, "RPBE": -2.81, "PBEsol": -2.66}, {"member": "bare NiSi(010), in the setting Pnma, whose b is the shortest axis", "note": "1s of O in Cl3OW, bonded to W, and to Si of the surface; counted from free WOCl4's O bonded to W; its sort is unchecked against measurements", "r²SCAN": -3.42, "RPBE": -3.41, "PBEsol": -3.25}, {"member": "bare RuAl(110)", "note": "1s of O in Cl3OW, bonded to W, and to Al of the surface; counted from free WOCl4's O bonded to W; its sort is unchecked against measurements", "r²SCAN": -3.84, "RPBE": -3.79, "PBEsol": -3.61}], "agreement": {"margin": 0.1, "all methods": {"on_each_member's_sign": {"agree": 3, "disagree": 0}, "on_each_pair's_order": {"agree": 3, "disagree": 0}}, "RPBE against r²SCAN": {"on_each_member's_sign": {"agree": 3, "disagree": 0}, "on_each_pair's_order": {"agree": 3, "disagree": 0}, "mean_difference": 0.01, "mean_absolute_difference_as_percent_of_the_mean_size": 0.9, "mean_absolute_difference_in_changes_between_members_as_percent_of_their_mean_size": 7.5}, "PBEsol against r²SCAN": {"on_each_member's_sign": {"agree": 3, "disagree": 0}, "on_each_pair's_order": {"agree": 3, "disagree": 0}, "mean_difference": 0.173, "mean_absolute_difference_as_percent_of_the_mean_size": 5.2, "mean_absolute_difference_in_changes_between_members_as_percent_of_their_mean_size": 10.4}}}, {"quantity": "shift from the substrate's own line, of a surface atom that the species has changed, in eV", "methods_and_checks": ["Plane-wave PAW DFT in VASP 6.6.1, as the difference of total energies with and without a core hole, corrected on a surface for the hole's periodic images. Each functional takes the same structure, which r²SCAN+rVV10 in our DFT code relaxed, mostly from a learned potential's proposal. Each element's binding energies are tied to one measured line, so the functionals' agreement on their size shows little, and it's their changes between members that test them. The runs have a frozen core, and on our test molecules r²SCAN's 2p shifts of Al, Si, P and S were on average 6 to 7% larger than all-electron PySCF's, by up to 0.6 eV, and some metals' were off by as large a share or more. A small shift whose initial- and final-state parts nearly cancel can be off by a larger one. A member with unlike atoms of an element gives the sort that its note names. Unless the quantity names an element, that atom can be of another element from one member to the next, as the one that binds comes first. Outside metals each face has its own zero, its vacuum level, so a change of binding energy between faces includes that of their potentials, and spectra wouldn't show it as it stands. Members can differ in their site and coverage, and their own records have the known errors."], "members": [{"member": "bare CoSi₂(111), ending in a Si–Co–Si trilayer", "note": "2p3/2 of surface Si bonded to Co, and to O and 2 Cl of the species; its sort is unchecked against measurements", "r²SCAN": 1.61, "RPBE": 1.48, "PBEsol": 1.44}, {"member": "bare NiSi(010), in the setting Pnma, whose b is the shortest axis", "note": "2p3/2 of surface Ni bonded to 4 Si, and to Cl of the species; its sort is unchecked against measurements", "r²SCAN": -0.93, "RPBE": -0.89, "PBEsol": -0.87}, {"member": "bare RuAl(110)", "note": "3d5/2 of surface Ru bonded to 6 Al and 4 Ru, and to Cl and W of the species; its sort is unchecked against measurements", "r²SCAN": 0.51, "RPBE": 0.48, "PBEsol": 0.48}], "agreement": {"margin": 0.1, "all methods": {"on_each_member's_sign": {"agree": 3, "disagree": 0}, "on_each_pair's_order": {"agree": 3, "disagree": 0}}, "RPBE against r²SCAN": {"on_each_member's_sign": {"agree": 3, "disagree": 0}, "on_each_pair's_order": {"agree": 3, "disagree": 0}, "mean_difference": -0.04, "mean_absolute_difference_as_percent_of_the_mean_size": 6.6, "mean_absolute_difference_in_changes_between_members_as_percent_of_their_mean_size": 6.7}, "PBEsol against r²SCAN": {"on_each_member's_sign": {"agree": 3, "disagree": 0}, "on_each_pair's_order": {"agree": 3, "disagree": 0}, "mean_difference": -0.0467, "mean_absolute_difference_as_percent_of_the_mean_size": 8.5, "mean_absolute_difference_in_changes_between_members_as_percent_of_their_mean_size": 9.1}}}]}